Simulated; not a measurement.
{"formula": "LaPd2In5", "space_group": "Immm", "property": "relaxed structure and formation energy", "method": {"name": "r²SCAN", "program": "dft", "known_error": "On alloys and other crystals with few anions or none in our tests, it missed measured formation enthalpies by 0.05 eV per atom and volumes by 1.5% on average. Its competing phases and elements may have used any of our builds. Put on one zero, their energies agreed within 0.13 meV per atom in nine of ten, but about one magnetic run in fifty ended in another state."}, "notes": ["A learned potential took the relaxation's first steps, and DFT finished it. No distortion of lower symmetry was looked for, except any that an order of spins or orbitals brings, so the crystal may be unstable against one.", "The hull is built from a list of measured and predicted phases of these elements, in the same method. Most of those were relaxed by a learned potential and then loosely by DFT, which in a few left the potential's cell as it was.", "In our tests the cohesive energies of 22 transition metals missed by 0.4 eV per atom on average, and a compound carries its elements' errors in proportion.", "The states at the Fermi level are averaged over about 0.1 eV.", "A label such as In1 counts that element's sites, in the structure's order.", "The formation energy is relative to double hcp La, fcc Pd (ferromagnetic in r²SCAN, unlike the real metal; the moments lower that metal by about 10 meV per Pd atom) and tetragonal In.", "Our list of phases has no other structure of this formula, so none was compared."], "structure": {"cell": {"a": 4.348, "b": 8.016, "c": 10.564}, "sites": [["La", "2a", 0, 0, 0], ["Pd", "4j", 0.5, 0, 0.2485], ["In", "2d", 0.5, 0, 0.5], ["In", "8l", 0, 0.1929, 0.3488]], "relaxed_in": "r²SCAN", "before_relaxation": {"source": "a calculated one from the Open Quantum Materials Database", "space_group": "Immm", "cell": {"a": 4.364, "b": 8.087, "c": 10.633}, "sites": [["La", "2a", 0, 0, 0], ["Pd", "4j", 0.5, 0, 0.2473], ["In", "2d", 0.5, 0, 0.5], ["In", "8l", 0, 0.194, 0.3501]]}}, "values": {"formation_energy_eV_per_atom": -0.59, "energy_above_hull_meV_per_atom": 46, "cohesive_energy_eV_per_atom": 3.61, "band_gap_eV": 0.0, "states_at_fermi_level_per_eV_per_atom": 0.36, "unenhanced_sommerfeld_coefficient_mJ_per_K2_per_mol_of_atoms": 0.85, "density_g_per_cm3": 8.35, "volume_Å3_per_atom": 23.01, "magnetic_order": "none", "dimensions_of_bonding": 3, "is_polar": false, "nearest_neighbours_Å": {"Pd–In": 2.66, "La–Pd": 3.41}, "neighbours": {"La": "4 Pd at 3.41 Å and 14 In (8 at 3.65, 4 at 4.00 and 2 at 4.01 Å)", "Pd": "7 In (1 at 2.66, 2 at 2.67 and 4 at 2.87 Å) and 2 La at 3.41 Å", "In1": "2 Pd at 2.66 Å (180° apart), 8 In at 3.11 Å and 2 La at 4.01 Å", "In2": "3 Pd (1 at 2.67 and 2 at 2.87 Å), 6 In at 3.09 to 3.19 Å and 2 La at 3.65 Å"}, "lowest_mixture_of_other_formulas": [{"formula": "La4Pd10In21", "space_group": "C2/m", "share_of_atoms": 0.648, "formation_energy_eV_per_atom": -0.649, "structure_is_from": "the Materials Project"}, {"formula": "LaPdIn4", "space_group": "Cmcm", "share_of_atoms": 0.306, "formation_energy_eV_per_atom": -0.636, "structure_is_by_analogy": true}, {"formula": "Pd3In7", "space_group": "Im-3m", "share_of_atoms": 0.046, "formation_energy_eV_per_atom": -0.458, "structure_is_from": "the Materials Project"}], "energy_above_that_mixture_meV_per_atom": 46}, "notes_on_the_results": {"notes": ["No lower state came from starting with parallel spins."]}, "run_times": {"relaxation_and_ground_state": ["The learned potential PET-MAD, first guess at the structure, which DFT may not use (8 atoms): 15 s on 4 vCPUs (AMD EPYC).", "r²SCAN single point, 5 runs (8 atoms): from 8 s (192 k-points, light settings) to 20 s (192 k-points, spin-polarised, light settings) on 4 vCPUs, summing to 71 s.", "r²SCAN relaxation (8 atoms, 288 k-points, 6 steps): 9 s on 16 vCPUs (AMD EPYC).", "r²SCAN single point with band energies (8 atoms, 288 k-points, bands at 192 k-points): 14 s on 16 vCPUs (AMD EPYC).", "Together these used 12 vCPU-minutes."]}}